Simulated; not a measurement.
{"formula": "La2NiPtO6", "space_group": "P2_1/c", "property": "altermagnetism and spin splitting", "method": {"name": "r²SCAN+U (U = 2.4 eV on Ni)", "program": "dft", "known_error": "Its classing of a given order agreed with a second analysis for all 137 antiferromagnets in our tests, so it is as sure as the calculated order and structure."}, "notes": ["The values leave out spin–orbit coupling.", "The remaining notes are on the crystal's structure and ground state.", "In our tests on oxides of divalent Mn or Ni, the gap in r²SCAN with a U was mostly too narrow, by up to 1.8 eV.", "With spin–orbit coupling a gap in r²SCAN+U is usually too narrow, so it needn't be nearer the real one than the gap without.", "r²SCAN+U can choose the wrong magnetic order, or give one to a crystal that really has none."], "caution": "The crystal's structure or ground state is in some doubt; see the notes after the results.", "values": {"is_altermagnet": false, "largest_spin_moment_within_a_sphere_μB": 1.67, "best_other_order_less_best_altermagnet_meV_per_magnetic_atom": -7.1}, "structure": {"cell": {"a": 5.571, "b": 5.671, "c": 9.664, "beta": 125.09}, "sites": [["La", "4e", 0.2386, 0.0489, 0.7495], ["Ni", "2a", 0, 0, 0], ["Pt", "2d", 0.5, 0, 0.5], ["O", "4e", 0.1616, 0.2046, 0.4539], ["O", "4e", 0.251, 0.7092, 0.4533], ["O", "4e", 0.3385, 0.0201, 0.2516]], "relaxed_in": "r²SCAN+U (U = 2.4 eV on Ni)", "starting_structure": "a calculated one from the Open Quantum Materials Database"}, "ground_state": {"method": "r²SCAN+U", "program": "dft", "energy_above_hull_meV_per_atom": 0, "magnetic_order": "antiferromagnetic"}, "notes_on_the_results": {"notes": ["In the calculated order, spins are opposed in all of the Ni–Ni pairs at 5.57 Å and in half at 5.61 Å. The real crystal's pattern can be another.", "It isn't an altermagnet, since a translation takes one spin's atoms to the other's, which makes the two spins' bands the same at every k-point. Of the orders that were searched, the best altermagnet lies 7.1 meV per Ni higher. That compares the best order of each sort on the structure and k-points of the search's rougher runs, and so leaves out what each gains by relaxing.", "The remaining notes are on the crystal's structure and ground state.", "The ground state's band edges weren't searched for again with spin–orbit coupling, so its gap with that may be too wide."]}}